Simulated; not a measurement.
{"formula": "NaZnSb", "space_group": "P4/nmm", "property": "quasiparticle band gap", "method": {"name": "G₀W₀ from HSE06, without phonons or spin–orbit coupling", "program": "dft", "known_error": "In our tests on six crystals whose gaps in r²SCAN are too narrow to start from, G₀W₀ from HSE06 without spin–orbit coupling was 0.1 to 0.5 eV wider than the measured gap."}, "notes": ["The remaining notes are on the crystal's structure and ground state.", "A real form can lie above another if it is made at high pressure or temperature. DFT can also misrank two forms, as r²SCAN puts rutile above anatase, and hcp Co above bcc."], "caution": "The crystal's structure or ground state is in some doubt; see the notes after the results.", "values": {"band_gap_eV": null}, "structure": {"origin_choice": 2, "cell": {"a": 4.42, "c": 7.443}, "sites": [["Na", "2c", 0.25, 0.25, 0.3434], ["Zn", "2a", 0.75, 0.25, 0], ["Sb", "2c", 0.25, 0.25, 0.7778]], "relaxed_in": "r²SCAN", "starting_structure": "a measured one from the Crystallography Open Database"}, "ground_state": {"method": "r²SCAN", "program": "dft", "energy_above_hull_meV_per_atom": 9, "band_gap_eV": 0.0, "band_gap_with_spin_orbit_eV": 0.0, "magnetic_order": "none"}, "notes_on_the_results": {"notes": ["G₀W₀ gives no result, since HSE06 leaves this crystal with no gap, or one under 0.1 eV, and so would screen it as a metal. It counts as no value, but on 72 k-points and with nothing extrapolated, the gap was 0.09 eV at the start and 0.35 in G₀W₀.", "The remaining notes are on the crystal's structure and ground state.", "The crystal lies 9 meV per atom above another structure of this formula, one built by analogy with a form of NaCdSb, in space group Pnma."]}, "run_times": {"this_property": ["G₀W₀@HSE06 quasiparticle energies with their ground state (6 atoms, 72 k-points, 366 bands, 100 eV screening cutoff): 28 s on 16 vCPUs (AMD EPYC)."]}}